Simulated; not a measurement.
{"formula": "LiBiF4", "space_group": "I4_1/a", "property": "band gap's change with temperature", "method": {"name": "the non-adiabatic theory of Allen, Heine and Cardona, with r²SCAN's electrons and harmonic phonons from displaced atoms in a supercell, and a learned potential's thermal expansion", "program": "VASP 6.6.1, with our DFT code for the Born charges, the electronic permittivity and the expansion's effect on the gap; UPET 0.3.1 for the learned potentials; phonopy 4.13.0 to test the phonons; and our own scripts for the force constants, the longest polar waves, Fröhlich's estimate and the expansion", "known_error": "In our tests on tetrahedral group IV, III–V and II–VI semiconductors, 12 slopes near 300 K were typically 12% off measurement, mostly too gentle, and 15 zero-point shifts 40% off (most against the values in Miglio et al., arXiv:2011.12765), mostly too large in size, but other crystals may err far more: in LiH the method missed nearly all of the gap's measured fall from 0 to 300 K."}, "notes": ["Each shift, and each change of the cell, is from the static crystal, whose atoms are at rest. A band edge's shift is positive upward in energy. The edges' wave vectors are the ground state's, and a real or warm crystal may order its valleys otherwise. Excitons, spin–orbit coupling and the phonons' anharmonicity are left out.", "The thermal expansion is by the quasi-harmonic approximation to first order, in the learned potential PET-OMAD, on a structure that the potential relaxed and DFT didn't. Its strains are put on the cell that is given, and DFT gives their effect on the gap.", "Such potentials' expansions are typically 10 to 20% off measurement, and sometimes far more, and they often err on which axis expands more.", "The phonons were calculated in one supercell, of 96 atoms and with one wave vector for its electrons, and interpolated to a mesh of 14×14×14, with a correction for longer polar waves.", "A broadening of the levels by 20 meV leaves the polar phonons' part of the slope unsure by about 20%, and usually too steep.", "With Bi, spin–orbit coupling can change an edge and its shift.", "Fröhlich's binding, αħω, is what the field of the polar phonons alone would give a carrier at its band edge, and is only for comparison. Its mass is the square of the mean of √m over directions and over the edge's bands, a polar phonon's energy from the edge.", "A band edge's k is in the reciprocal vectors of the cell that is given.", "The gap at 300 K is the ground state's gap without spin–orbit coupling plus the shift, so it has that gap's error.", "The remaining notes are on the crystal's structure and ground state.", "Without spin–orbit coupling, the gap in r²SCAN of a compound of Pb, Bi or Po can be far wider than the real one, as it is in PbTe and Bi₂Te₃.", "With spin–orbit coupling a gap in r²SCAN is usually too narrow, so it needn't be nearer the real one than the gap without."], "caution": "Some of these results are doubtful; see the notes after them.", "structure": {"origin_choice": 2, "cell": {"a": 5.264, "c": 11.239}, "sites": [["Li", "4a", 0, 0.25, 0.125], ["Bi", "4b", 0, 0.25, 0.625], ["F", "16f", 0.158, 0.0243, 0.795]], "relaxed_in": "r²SCAN", "starting_structure": "a measured one from the Crystallography Open Database"}, "values": {"slope_at_300_K_meV_per_K": -1.57, "zero_point_shift_meV": -887, "shift_at_300_K_meV": -1136, "change_from_0_to_300_K_meV": -249, "band_gap_at_300_K_in_r²SCAN_eV": 4.27, "by_vibrations_at_a_fixed_lattice": {"slope_at_300_K_meV_per_K": -1.5, "zero_point_shift_meV": -872, "shift_at_300_K_meV": -1110}, "by_thermal_expansion": {"slope_at_300_K_meV_per_K": -0.07, "zero_point_shift_meV": -15, "shift_at_300_K_meV": -26}, "valence_edge_at_a_fixed_lattice": {"at": "Γ", "slope_at_300_K_meV_per_K": 0.51, "zero_point_shift_meV": 462, "shift_at_300_K_meV": 526}, "conduction_edge_at_a_fixed_lattice": {"at": "a point near k = (0.56, 0.03, 0)", "slope_at_300_K_meV_per_K": -0.99, "zero_point_shift_meV": -410, "shift_at_300_K_meV": -584}, "frohlich_coupling": {"hole": 10, "electron": 6.5}, "frohlich_binding_meV": {"hole": 542, "electron": 334}, "frohlich_mass_m_e": {"hole": 4.6, "electron": 1.8}, "mean_electronic_permittivity": 2.8, "mean_static_permittivity": 16.0, "mean_polar_phonon_meV": 52, "mean_phonon_meV": 31, "rms_displacement_along_one_axis_pm": {"Li": {"0 K": 8.2, "300 K": 11.8}, "F": {"0 K": 6.8, "300 K": 12.6}, "Bi": {"0 K": 3.2, "300 K": 8.9}}, "volume_change_in_a_learned_potential_percent": {"0 K": 1.27, "300 K": 2.12}, "axes_change_at_300_K_in_a_learned_potential_percent": {"a": 0.83, "c": 0.45}}, "ground_state": {"method": "r²SCAN", "program": "our DFT code", "energy_above_hull_meV_per_atom": 0, "band_gap_eV": 5.4, "band_gap_with_spin_orbit_eV": 4.55, "magnetic_order": "none"}, "notes_on_the_results": {"notes": ["A second learned potential, PET-MAD, gives its own expansion, likewise of a structure that it relaxed, which moves the gap by −14 meV at 0 K and −25 meV at 300 K, with a slope of −0.061 meV/K.", "Halving that mesh moves the shifts at 0 and 300 K by 8 and 8 meV, and the slope by 0.03 meV/K.", "A hole couples so strongly that it may well trap itself, which this theory leaves out.", "An electron couples so strongly that it may well trap itself, which this theory leaves out.", "In VASP's runs for the vibrations, the gap between the wave vectors of the ground state's edges is 5.41 eV before any shift.", "The remaining notes are on the crystal's structure and ground state.", "Learned potentials relaxed some other structures of this formula and put them higher, and DFT didn't calculate them, so one may still be lower."]}, "run_times": {"this_property": ["Our DFT code, r²SCAN single point, 8 runs (12 atoms): from 5 s (75 k-points) to 10 s (245 k-points) on 4 vCPUs (AMD EPYC), summing to 72 s.", "Our DFT code, r²SCAN DFPT permittivity and Born charges with their ground state (12 atoms, 75 k-points, further k-points of its own for the field's response): 8 s on 16 vCPUs (AMD EPYC).", "The learned potential PET-OMAD, relaxation, and quasi-harmonic phonons in supercells (12-atom unit cell): 95 s on 4 vCPUs (AMD EPYC).", "Our DFT code, r²SCAN single point with band energies, 7 runs (12 atoms, 75 k-points, bands at 27 k-points): 7 to 8 s each on 4 vCPUs (AMD EPYC), summing to 50 s.", "The learned potential PET-MAD, relaxation, and quasi-harmonic phonons in supercells (12-atom unit cell): 2.4 min on 4 vCPUs (AMD EPYC)."]}}